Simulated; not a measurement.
{"formula": "CsAgNpBr5", "space_group": "C2/c", "property": "orbital make-up of the electronic states", "method": {"name": "r²SCAN+U (U = 1 eV on Np), with Löwdin's projections of the states", "program": "dft", "known_error": "We haven't tested it with a U on an f shell, and without a U another choice of orbitals often changes a share by 10 to 60% of itself, and typically moves a centre by 0.1 eV, or by 0.3 for an early metal's d and 0.7 for a metal's p."}, "notes": ["The DFT code projects the states on free atoms' orbitals, made orthogonal by Löwdin's method, and our own script averages over energy, so counts and shares are approximate.", "A shell's centre is the mean energy of the middle 80% of its filled states, over all its element's atoms, and its marks are the means around their 10% and 90% points. Its count includes its share of the bonds, so a formally empty shell has one too.", "Energies are from the valence-band top, and states are counted down to −12 eV, or −17 for Cs 5p, Np 6d and Br 4p. A shell may have gaps between its marks, so its centre is a mean and needn't be a level. Weight in a distant band can pull a mark far out, and the centre too.", "The U lowers the filled states of the shell that it acts on and raises the empty ones, so these figures depend on its size.", "In reality the 5f states of Np are much changed by spin–orbit coupling and by correlation, which are left out, so their figures are only a rough guide.", "The shares of the highest filled and the lowest empty state are means over any states that are degenerate with them. Those within 0.3 eV can differ, since a flatter band nearby can outweigh that state.", "The rest of the states lies in shells that aren't named, such as most elements' outer s, or in no orbital, as between the atoms. Most metals' empty p shells aren't projected on, so their neighbours' counts and shares take in part of that weight.", "The empty d shell of Cs isn't projected on, so the other atoms' shares take in part of that weight.", "The d shell of Np is wide enough to take in part of the neighbours' states, so its weight in the filled states can be too high.", "These states are calculated without spin–orbit coupling, which would split Br 4p and Cs 5p.", "The remaining notes are on the crystal's structure and ground state.", "The ground state's moments on neptunium are the spins alone, without the orbital moments that spin–orbit coupling brings. The real moments on neptunium, and their order, may be quite different, or they may vanish.", "With spin–orbit coupling a gap in r²SCAN+U is usually too narrow, so it needn't be nearer the real one than the gap without.", "r²SCAN+U can choose the wrong magnetic order, or give one to a crystal that really has none."], "caution": "The crystal's structure or ground state is in some doubt; see the notes after the results.", "values": {"filled_shells": {"Cs 5p": {"electrons_per_atom": 6.0, "centre_eV": -7.74, "lower_mark_eV": -7.8, "upper_mark_eV": -7.7}, "Ag 4d": {"electrons_per_atom": 9.9, "centre_eV": -2.42, "lower_mark_eV": -3.6, "upper_mark_eV": -1.1}, "Np 6d": {"electrons_per_atom": 1.7, "centre_eV": null, "lower_mark_eV": null, "upper_mark_eV": -1.8}, "Np 5f": {"electrons_per_atom": 4.2, "centre_eV": -0.44, "lower_mark_eV": -1.9, "upper_mark_eV": -0.1}, "Br 4p": {"electrons_per_atom": 5.5, "centre_eV": -2.48, "lower_mark_eV": -3.7, "upper_mark_eV": -1.3}}, "shares_within_0.3_eV_of_the_valence_band_top_percent": {"Np 5f": 80, "Br 4p": 16, "Ag 4d": 3, "the rest": 1}, "shares_within_0.3_eV_of_the_conduction_band_bottom_percent": {"Np 5f": 95, "Br 4p": 2, "Np 6d": 1, "the rest": 2}, "shares_of_the_highest_filled_state_percent": {"Np 5f": 68, "Br 4p": 26, "Ag 4d": 6, "the rest": 1}, "shares_of_the_lowest_empty_state_percent": {"Np 5f": 94, "Np 6d": 2, "Br 4p": 1, "the rest": 3}}, "structure": {"cell": {"a": 9.515, "b": 13.143, "c": 10.857, "beta": 109.79}, "sites": [["Cs", "4e", 0, 0.3548, 0.25], ["Ag", "4e", 0, 0.6879, 0.25], ["Np", "4a", 0, 0, 0], ["Br", "4e", 0, 0.0798, 0.25], ["Br", "8f", 0.1087, 0.2017, 0.5938], ["Br", "8f", 0.1957, 0.4276, 0.9424]], "relaxed_in": "r²SCAN+U (U = 1 eV on Np)", "starting_structure": "a calculated one from the Alexandria database"}, "ground_state": {"method": "r²SCAN+U", "program": "dft", "energy_above_hull_meV_per_atom": 39, "magnetic_order": "antiferromagnetic"}, "notes_on_the_results": {"notes": ["Part of Np 6d lies far down, among the s bands, which pull its lower mark down to −14.7 eV, and can pull its centre too, which comes out at −4.53 eV, so neither is given as a value.", "The highest energy at which Cs 5p holds most of the states is −7.67 eV, and the next band begins 3.30 eV above that.", "The remaining notes are on the crystal's structure and ground state.", "The electrons with a U may settle in several states, and this is the lowest that a search found in this cell."]}, "run_times": {"this_property": ["r²SCAN+U single point with density of states (16 atoms, 48 k-points, 384-point k-mesh for the density of states, spin-polarised): 7.7 min on 16 vCPUs (Intel Xeon)."]}}